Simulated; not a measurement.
{"formula": "YHBr2", "space_group": "R3m", "property": "orbital make-up of the electronic states", "method": {"name": "r²SCAN+rVV10, with Löwdin's projections of the states", "program": "our DFT code", "known_error": "In our tests on 61 crystals, our DFT code and VASP agreed within 0.05 eV on a centre and 1 point on a share nine times in ten, but another choice of orbitals often changes a share by 10 to 60% of itself, and typically moves a centre by 0.1 eV, or by 0.3 for an early metal's d and 0.7 for a metal's p."}, "notes": ["Our DFT code projects the states on free atoms' orbitals, made orthogonal by Löwdin's method, and our own script averages over energy, so counts and shares are approximate.", "A shell's centre is the mean energy of the middle 80% of its filled states, over all its element's atoms, and its marks are the means around their 10% and 90% points. Its count includes its share of the bonds, so a formally empty shell has one too.", "Energies are from the valence-band top, and states are counted down to −12 eV, or −17 for Y 4d and Br 4p. A shell may have gaps between its marks, so its centre is a mean and needn't be a level. Weight in a distant band can pull a mark far out, and the centre too.", "The shares of the highest filled and the lowest empty state are means over any states that are degenerate with them. Those within 0.3 eV can differ, since a flatter band nearby can outweigh that state.", "The rest of the states lies in shells that aren't named, such as most elements' outer s, or in no orbital, as between the atoms. Most metals' empty p shells aren't projected on, so their neighbours' counts and shares take in part of that weight.", "The d shell of Y is wide enough to take in part of the neighbours' states, so its weight in the filled states can be too high.", "These states are calculated without spin–orbit coupling, which would split Br 4p.", "The remaining notes are on the crystal's structure and ground state.", "The gap of a halide in r²SCAN+rVV10 is typically 25 to 35% too narrow, by our tests."], "values": {"filled_shells": {"Y 4d": {"electrons_per_atom": 1.9, "centre_eV": null, "lower_mark_eV": null, "upper_mark_eV": -0.9}, "H 1s": {"electrons_per_atom": 1.2, "centre_eV": -2.3, "lower_mark_eV": -4.2, "upper_mark_eV": -0.6}, "Br 4p": {"electrons_per_atom": 5.3, "centre_eV": -2.11, "lower_mark_eV": -3.5, "upper_mark_eV": -1.1}}, "shares_within_0.3_eV_of_the_valence_band_top_percent": {"Br 4p": 59, "H 1s": 29, "Y 4d": 11, "the rest": 2}, "shares_within_0.3_eV_of_the_conduction_band_bottom_percent": {"Y 4d": 76, "Br 4p": 15, "H 1s": 1, "the rest": 8}, "shares_of_the_highest_filled_state_percent": {"Br 4p": 58, "H 1s": 34, "Y 4d": 5, "the rest": 2}, "shares_of_the_lowest_empty_state_percent": {"Y 4d": 73, "Br 4p": 15, "H 1s": 1, "the rest": 11}}, "structure": {"cell": {"a": 3.816, "c": 21.022}, "sites": [["Y", "3a", 0, 0, 0], ["H", "3a", 0, 0, 0.3333], ["Br", "3a", 0, 0, 0.5758], ["Br", "3a", 0, 0, 0.7575]], "relaxed_in": "r²SCAN+rVV10", "starting_structure": "a calculated one from the Alexandria database"}, "ground_state": {"method": "r²SCAN+rVV10", "program": "our DFT code", "energy_above_hull_meV_per_atom": 0, "magnetic_order": "none"}, "notes_on_the_results": {"notes": ["Part of Y 4d lies far down, among the s bands, which pull its lower mark down to −9.8 eV, and can pull its centre too, which comes out at −2.57 eV, so neither is given as a value."]}, "run_times": {"this_property": ["Our DFT code, r²SCAN+rVV10 single point with density of states (4 atoms, 8×8×8 k-mesh, 17×17×17 k-mesh for the density of states): 6 s on 16 vCPUs (AMD EPYC)."]}}